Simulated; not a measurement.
{"reaction": "[SiF₃(OH)(H₂O)₂] + HF ⇌ [SiF₄(H₂O)₂] + H₂O", "what": "Exchange of hydroxide, oxide or water for HF, to give Si(IV) with 4 × fluoride, at a net charge of 0", "ligand": {"name": "fluoride", "as_a_neutral_molecule": "HF", "SMILES_without_its_movable_protons,_and_with_its_donors_numbered": "[F-:1]"}, "about": "An equilibrium in water at 25 °C and infinite dilution, of the sort that decides what wet etches, cleans and polishes dissolve and keep in solution. A complex here has one central atom, and is given in its lowest form found, with whatever number of bound waters that has. Ions and ligands are crossed to fill series, so many of these species would really precipitate, polymerise or react further, or form too slowly to be seen, and none of that is considered.", "series": ["Exchange of hydroxide, oxide or water for HF, to give M(IV) with 4 × fluoride, at a net charge of 0", "Exchange of hydroxide, oxide or water for L, with a charge of 0, to give Si(IV) with 4 × L, at a net charge of 0", "Exchange of hydroxide, oxide or water for HF, to give Si(IV) with n × fluoride, at a net charge of 0", "Exchange of hydroxide, oxide or water for HF, to give Si(IV) with 4 × fluoride, at a net charge of q"], "method": {"solvent": "There are two models of the water, both inside a continuum. The fuller one gives each solute 12 explicit outer waters, beyond any that are bound to its centre. The other has no outer waters. The continuum has no hydrogen bonds, and hydrates small or highly charged ions too weakly, so without outer waters a reaction that neutralises charge is often too favourable by many powers of ten.", "structures": "The learned potential OrbMol-v2, with a cheap continuum and corrections from DFT, searched the number of bound waters, the donors, the protons' places, the shape and the conformation. The lowest forms were then relaxed in B3LYP-D4 by PySCF, in C-PCM water with SMD's radii, with def2-SVP on H to F, def2-TZVP on heavier atoms (less the main groups' f functions), and diffuse functions on N, chalcogens and halogens. They were ranked by their free energy in ωB97M-V, the main method, less 8 kJ/mol for each bound water, which is our estimate of its gain from outer waters. The lowest was given outer waters, as were any close second and any likely form with one or two more bound waters, which may last only among outer ones. The lowest of those was then taken, by that method and the potential's vibrations, or by DFT's own where those were in doubt. It's used in every method. The model with no outer waters uses the form from which that cluster was begun, which needn't be its own lowest. Except under its clusters, a species is described below as it is with no outer waters.", "outer_waters": "The learned potential searched about 250 arrangements of the outer waters on that form, and B3LYP-D4 relaxed the whole of the likeliest cluster in which the solute keeps its protons and ligands. Its vibrations are from one-sided differences of DFT's forces, less the potential's estimate of their anharmonic error. A solute X has the chemical potential of X(H₂O)₁₂, less that of (H₂O)₁₂ at a twelfth of the liquid's concentration. One minimum so stands for the liquid's many arrangements. Bound waters may come off as it relaxes, which leaves more than 12 outer ones, and those further ones are subtracted at water's own chemical potential. The solute's conformation isn't searched again among the waters, so it may keep an inner hydrogen bond that they would really open. A free ligand, or an ion with only water's ligands, usually has the mean of two or three independent searches. Any CCSD(T) value with outer waters is ωB97M-V's, plus what CCSD(T) changes in the reaction without them, in which each proton is for this counted as H₃O⁺ less H₂O. There is none if a species has another form among the waters.", "free_energies": "All methods share the terms for nuclear motion: a rigid rotor with B3LYP-D4's unscaled harmonic vibrations, from differences of its forces, with Grimme's free-rotor entropy for modes under about 100 cm⁻¹. Small imaginary wavenumbers, which waters' nearly free turns often give, count as real. The terms include the spin's multiplicity and the symmetry number, which for a complex and its clusters is that of its donors on the nearest ideal polyhedron, halved if it's chiral and its ligand isn't. A linear complex has the whole molecule's, if that is larger. Other forms, conformers and orbital degeneracy aren't counted. Solutes are at 1 mol/L, and water is the pure liquid.", "energies": "Final energies are single points by PySCF, in the def2-TZVPD basis with density fitting, in SMD's continuum of water at 25 °C, with SMD18's radii for Br and I and at least 2 Å for each metal. Elements past Kr have def2's scalar-relativistic core potentials, and there is no other relativity, no spin–orbit coupling and no counterpoise correction. The second continuum is C-PCM, with 1.2 times the van der Waals radii (1.32 Å for H, and at least 2.4 Å for metals) and no surface tensions. The values in a vacuum are on the same structures. There most ions with two or more negative charges don't bind their last electrons, which only the basis holds in. CCSD(T) is a composite estimate of its basis limit in a vacuum, with ωB97M-V's solvation energy added: Hartree–Fock in quadruple zeta, MP2's correlation extrapolated from triple and quadruple zeta (both by PySCF), and Psi4's DLPNO-CCSD(T) less its local MP2 in triple zeta, with its normal cut-offs, but for a tight one on pairs and looser ones on triples. The bases are jun-cc-pV(n+d)Z for H, B to F and Al to Cl, cc-pwCVnZ for the d block, and aug-cc-pwCVnZ less its highest diffuse shell for the heavier p block, with core potentials from Cu on. The d block's outer cores and the heavier p block's d shells are correlated, and other cores are frozen. On 14 small reactions of ours, the local approximation was 0.014 eV (0.6% of their mean size) from canonical CCSD(T) on average, and at most 0.04 eV (3%), and bound every complex a little too weakly.", "water": "With outer waters, a water molecule's chemical potential is the step from (H₂O)₁₂ to (H₂O)₁₃, by the means of about 16 searches of each. Without them, it's that of one molecule in the continuum, at 55.34 mol/L.", "properties": "Charges, spins and Wiberg's bond orders are of ωB97M-V's orbitals in SMD, in intrinsic atomic orbitals that are built on the free atoms' Hartree–Fock orbitals. The frontier levels are that calculation's too, where the lowest empty one is often a diffuse state, and the dipole is about the centre of mass.", "tests": "Of 464 species that were searched again with twice the starts, 13 came out over 14 kJ/mol lower with outer waters, which is 2.5 powers of ten in a constant, and 13 as much higher. The largest fall was 25 kJ/mol. Of 925 searches of outer waters on ions that had several, 1 ended over 25 kJ/mol above their middle one, or the lower of two. Such a stray is left out, but wouldn't be noticed in a complex with a ligand, which nearly always has only one. In 189 reactions with no outer waters, ωB97M-V/def2-QZVPPD was 2.9 kJ/mol from the main method on average (4.2% of their free energies' mean size). In 189 reactions with no outer waters, ωB97M-V by Psi4 was 0.9 kJ/mol from the main method on average (1.3% of their free energies' mean size).", "runs": "The runs below include those on rival forms, whose warnings needn't apply to the forms that are used."}, "results": [{"model": "with 12 outer waters", "equation": "[SiF₃(OH)(H₂O)₂] + HF ⇌ [SiF₄(H₂O)₂] + H₂O", "known_error": "We found too few measured constants of this sort to check it. As a rough guide, this is the check of our binding constants. Against 553 binding constants that were measured, or follow from measured constants, ωB97M-V's values with 12 outer waters were 2.5 powers of ten off on average (50% of their mean size), with a mean error of +1.8.", "scatter": "Independent searches of one solute's outer waters scatter by about 6 kJ/mol, which here is a standard deviation of about 1.5 in the value.", "log₁₀ K of exchange": {"ωB97M-V": 5.5, "PBE0-D3(BJ)": 5.7, "r²SCAN-D4": 5.1}, "agreement": "The 3 methods agree in sign, and span 0.6, or 11% of ωB97M-V's value. They share the structures and the model of the water, whose errors aren't in that spread."}, {"model": "with no outer waters", "equation": "[SiF₃(OH)(H₂O)] + HF ⇌ [SiF₄(H₂O)₂]", "known_error": "We found too few measured constants of this sort to check it. As a rough guide, this is the check of our binding constants. Against 553 binding constants that were measured, or follow from measured constants, ωB97M-V's values with no outer waters were 9.3 powers of ten off on average (185% of their mean size), with a mean error of +9.3.", "log₁₀ K of exchange": {"ωB97M-V": 4.9, "PBE0-D3(BJ)": 4.0, "r²SCAN-D4": 5.6, "LC-ωPBE-D3(BJ)": 4.7, "CCSD(T)": 3.9}, "agreement": "The 5 methods agree in sign, and span 1.7, or 35% of ωB97M-V's value. They share the structures and the model of the water, whose errors aren't in that spread.", "in_another_continuum": {"ωB97M-V in C-PCM": 3.8}}], "free_energy's_parts_kJ_per_mol": {"ωB97M-V energy in a vacuum": -42.8, "ωB97M-V SMD solvation": -34.3, "B3LYP-D4 nuclear motion, with spin and symmetry": 48.9, "total with no outer waters": -28.2, "ωB97M-V change to the model with outer waters": -3.0, "total with 12 outer waters": -31.2}, "species": [{"species": "[SiF₃(OH)(H₂O)]", "spin": "singlet", "coordination_number": 5, "shape": "trigonal bipyramidal", "opposite_each_other": ["F and H₂O"], "bonds_to_the_centre": [{"donor": "F", "B3LYP-D4_lengths_Å": [1.609, 1.61, 1.635], "ωB97M-V_bond_orders": [0.62, 0.62, 0.58]}, {"donor": "OH", "B3LYP-D4_lengths_Å": [1.624], "ωB97M-V_bond_orders": [0.78]}, {"donor": "H₂O", "B3LYP-D4_lengths_Å": [2.078], "ωB97M-V_bond_orders": [0.3]}], "ωB97M-V_charges_e": {"Si": 2.07, "F, on average": -0.6, "OH": -0.48, "H₂O": 0.2}, "most_positive_proton": {"on": "O", "ωB97M-V_charge_e": 0.447, "B3LYP-D4_bond_length_Å": 0.974}, "ωB97M-V_levels_eV": {"highest filled": -12.502, "lowest empty": 0.61}, "ωB97M-V_dipole_D": 8.88, "ωB97M-V_SMD_solvation_energy_kJ_per_mol": -81.2, "CCSD_T1_diagnostic": 0.0109, "B3LYP-D4_zero_point_energy_kJ_per_mol": 127.4, "symmetry_number": 1, "searched": {"relaxations by the learned potential": 352, "constitutions ranked by DFT": 8, "forms that DFT began to relax": 9}, "other_forms": [{"form": "[SiF₃(OH)]", "spin": "singlet", "shape": "tetrahedral", "donors": {"F": 3, "OH": 1}, "free_energy_above_it_with_no_outer_waters_kJ_per_mol": {"ωB97M-V": -10.6, "PBE0-D3(BJ)": -13.8, "r²SCAN-D4": -9.6, "LC-ωPBE-D3(BJ)": -13.1}}, {"form": "[SiF₃(OH)(H₂O)₂]", "spin": "singlet", "shape": "octahedral", "donors": {"F": 3, "H₂O": 2, "OH": 1}, "free_energy_above_it_with_no_outer_waters_kJ_per_mol": {"ωB97M-V": 21.0, "PBE0-D3(BJ)": 25.7, "r²SCAN-D4": 20.7, "LC-ωPBE-D3(BJ)": 22.8}}], "forms_compared_with_outer_waters": {"about": "Each is from its own search, and as DFT left it. Their free energies are by ωB97M-V and the learned potential's vibrations, and are unsure by about 10 kJ/mol. ", "forms": [{"form": "[SiF₃(OH)(H₂O)₂]", "spin": "singlet", "shape": "octahedral", "donors": {"F": 3, "OH": 1, "H₂O": 2}, "free_energy_kJ_per_mol": 0}, {"form": "[SiF₃(OH)(H₂O)]", "spin": "singlet", "shape": "trigonal bipyramidal", "donors": {"F": 3, "OH": 1, "H₂O": 1}, "free_energy_kJ_per_mol": 1}, {"form": "[SiF₃(OH)]", "spin": "singlet", "shape": "tetrahedral", "donors": {"F": 3, "OH": 1}, "free_energy_kJ_per_mol": 25}]}, "its_clusters_with_outer_waters": [{"its_form_in_this_cluster": {"form": "[SiF₃(OH)(H₂O)₂]", "spin": "singlet", "shape": "octahedral", "donors": {"F": 3, "OH": 1, "H₂O": 2}}, "hydrogen_bonds_given_to_the_outer_waters": 5, "hydrogen_bonds_taken_from_them": 3, "ωB97M-V_charge_on_them_e": 0.3, "B3LYP-D4_bonds_to_the_centre_Å": {"F": [1.682, 1.704, 1.707], "OH": [1.7], "H₂O": [1.844, 1.891]}, "ωB97M-V_chemical_potential_less_that_with_no_outer_waters_kJ_per_mol": -14.9}]}, {"species": "HF", "spin": "singlet", "most_positive_proton": {"on": "F", "ωB97M-V_charge_e": 0.511, "B3LYP-D4_bond_length_Å": 0.936}, "ωB97M-V_most_negative_donor's_charge_e": -0.51, "ωB97M-V_levels_eV": {"highest filled": -14.327, "lowest empty": 2.126}, "ωB97M-V_dipole_D": 2.17, "ωB97M-V_SMD_solvation_energy_kJ_per_mol": -17.9, "CCSD_T1_diagnostic": 0.01, "B3LYP-D4_zero_point_energy_kJ_per_mol": 23.4, "symmetry_number": 1, "searched": {"relaxations by the learned potential": 88, "constitutions ranked by DFT": 1, "forms that DFT began to relax": 1}, "its_clusters_with_outer_waters": [{"hydrogen_bonds_given_to_the_outer_waters": 1, "hydrogen_bonds_taken_from_them": 2, "ωB97M-V_charge_on_them_e": 0.17, "ωB97M-V_chemical_potential_less_that_with_no_outer_waters_kJ_per_mol": -12.1}, {"hydrogen_bonds_given_to_the_outer_waters": 1, "hydrogen_bonds_taken_from_them": 1, "ωB97M-V_charge_on_them_e": 0.16, "ωB97M-V_chemical_potential_less_that_with_no_outer_waters_kJ_per_mol": -9.1}, {"hydrogen_bonds_given_to_the_outer_waters": 1, "hydrogen_bonds_taken_from_them": 2, "ωB97M-V_charge_on_them_e": 0.17, "ωB97M-V_chemical_potential_less_that_with_no_outer_waters_kJ_per_mol": -8.6}]}, {"species": "[SiF₄(H₂O)₂]", "spin": "singlet", "coordination_number": 6, "shape": "octahedral", "opposite_each_other": ["F and F", "F and H₂O", "F and H₂O"], "bonds_to_the_centre": [{"donor": "F", "B3LYP-D4_lengths_Å": [1.65, 1.654, 1.657, 1.658], "ωB97M-V_bond_orders": [0.56, 0.56, 0.54, 0.54]}, {"donor": "H₂O", "B3LYP-D4_lengths_Å": [1.927, 1.939], "ωB97M-V_bond_orders": [0.37, 0.36]}], "ωB97M-V_charges_e": {"Si": 2.03, "F, on average": -0.63, "H₂O, on average": 0.24}, "most_positive_proton": {"on": "O", "ωB97M-V_charge_e": 0.455, "B3LYP-D4_bond_length_Å": 0.974}, "ωB97M-V_levels_eV": {"highest filled": -12.655, "lowest empty": 0.641}, "ωB97M-V_dipole_D": 11.39, "ωB97M-V_SMD_solvation_energy_kJ_per_mol": -133.5, "CCSD_T1_diagnostic": 0.0106, "B3LYP-D4_zero_point_energy_kJ_per_mol": 165.5, "symmetry_number": 2, "searched": {"relaxations by the learned potential": 352, "constitutions ranked by DFT": 8, "forms that DFT began to relax": 10}, "other_forms": [{"form": "[SiF₄(H₂O)]", "spin": "singlet", "shape": "trigonal bipyramidal", "donors": {"F": 4, "H₂O": 1}, "free_energy_above_it_with_no_outer_waters_kJ_per_mol": {"ωB97M-V": 9.5, "PBE0-D3(BJ)": 4.9, "r²SCAN-D4": 9.9, "LC-ωPBE-D3(BJ)": 8.2}}, {"form": "[SiF₄]", "spin": "singlet", "shape": "tetrahedral", "donors": {"F": 4}, "free_energy_above_it_with_no_outer_waters_kJ_per_mol": {"ωB97M-V": 11.1, "PBE0-D3(BJ)": 3.9, "r²SCAN-D4": 12.7, "LC-ωPBE-D3(BJ)": 9.2}}], "B3LYP-D4_harmonic_wavenumbers_cm⁻¹": "145 191 223 228 230 293 327 332 359 361 406 415 430 506 542 621 727 738 766 781 871 1583 1588 3714 3719 3786 3788", "B3LYP-D4_atoms_Å": "Si 0.000 0.000 0.000; F 0.143 0.673 -1.504; F 1.143 0.977 0.698; F -0.929 -1.274 -0.508; F -1.281 0.925 0.477; O -0.038 -0.884 1.712; O 1.497 -1.168 -0.394; H 0.714 -0.740 2.313; H -0.252 -1.833 1.727; H 1.383 -1.789 -1.136; H 2.364 -0.740 -0.504", "its_clusters_with_outer_waters": [{"hydrogen_bonds_given_to_the_outer_waters": 4, "hydrogen_bonds_taken_from_them": 4, "ωB97M-V_charge_on_them_e": 0.32, "B3LYP-D4_bonds_to_the_centre_Å": {"F": [1.67, 1.672, 1.695, 1.699], "H₂O": [1.833, 1.844]}, "ωB97M-V_chemical_potential_less_that_with_no_outer_waters_kJ_per_mol": -27.8}], "the_first_cluster's_B3LYP-D4_atoms_Å": "Si 0.000 0.000 0.000; F 0.223 1.292 -1.074; F 1.155 0.587 1.054; F -1.078 -0.752 -1.077; F -1.244 0.801 0.779; O -0.259 -1.440 1.122; O 1.344 -0.911 -0.852; H 0.335 -1.515 1.948; H -0.341 -2.379 0.712; H 1.189 -1.762 -1.368; H 2.271 -0.932 -0.453; O 1.137 -1.675 3.279; H 2.093 -1.432 3.147; H 1.141 -2.602 3.564; O -2.843 -1.365 2.401; H -1.926 -1.343 2.058; H -2.919 -2.222 2.846; O 3.781 -0.922 0.081; H 4.307 -1.641 -0.302; H 4.156 -0.075 -0.298; O 3.676 -0.886 2.823; H 3.788 -0.919 1.842; H 4.372 -1.457 3.181; O 4.547 1.424 -0.932; H 3.813 1.610 -1.572; H 5.356 1.418 -1.465; O -3.667 -1.532 -0.254; H -2.846 -1.163 -0.631; H -3.521 -1.456 0.718; O 2.417 1.895 -2.579; H 2.419 1.312 -3.354; H 1.623 1.632 -2.067; O -2.968 -4.143 -3.426; H -3.074 -4.203 -2.445; H -3.848 -3.916 -3.762; O 0.920 -3.124 -2.186; H 0.220 -2.850 -2.843; H 1.655 -3.504 -2.691; O -1.114 -2.129 -3.593; H -1.830 -2.811 -3.560; H -1.291 -1.533 -2.844; O -3.048 -4.119 -0.687; H -3.371 -3.195 -0.496; H -3.637 -4.717 -0.202; O -0.433 -3.799 0.128; H 0.070 -3.734 -0.714; H -1.366 -3.980 -0.141"}], "run_times": ["a search by a learned potential (OrbMol-v2, with a cheap continuum), with single points by B3LYP-D4 in C-PCM water in PySCF, 4 runs (2 to 12 atoms): 18 to 101 s each on 8 vCPUs (AMD EPYC, Intel Xeon).", "relaxation of the likeliest forms by B3LYP-D4 in C-PCM water, in PySCF, 6 runs (2 to 12 atoms): 16 to 251 s each on 4 vCPUs (AMD EPYC, Intel Xeon).", "a search by a learned potential (OrbMol-v2, with a cheap continuum), with single points and forces by B3LYP-D4 in C-PCM water in PySCF, 2 runs (11 to 12 atoms): 85 to 117 s each on 8 vCPUs (AMD EPYC).", "vibrations by B3LYP-D4 in C-PCM water, in PySCF, 8 runs (2 to 12 atoms): 5 to 336 s each on 4 vCPUs (AMD EPYC).", "def2-TZVPD single points in PySCF, in four functionals in SMD water, and in ωB97M-V also in C-PCM and a vacuum, 14 runs (2 to 12 atoms): 9 to 190 s each on 4 vCPUs (AMD EPYC, Intel Xeon).", "a search for forms with more bound waters by a learned potential (OrbMol-v2, with a cheap continuum), with single points by B3LYP-D4 in C-PCM water in PySCF (12 atoms): 25 s on 8 vCPUs (Intel Xeon).", "a search of outer waters by a learned potential (OrbMol-v2, with a cheap continuum), 8 runs (38 to 48 atoms): 374 to 857 s each on 32 vCPUs (AMD EPYC, Intel Xeon).", "relaxation with outer waters by B3LYP-D4 in C-PCM water, in PySCF, 8 runs (38 to 48 atoms): 313 to 998 s each on 16 vCPUs (AMD EPYC, Intel Xeon).", "def2-TZVPD single points in PySCF, in three functionals in SMD water, 5 runs (42 to 48 atoms): 509 to 904 s each on 16 vCPUs (AMD EPYC, Intel Xeon).", "vibrations with outer waters by B3LYP-D4 in C-PCM water, in PySCF, 7 runs (38 to 48 atoms): 856 to 1,346 s each on 32 vCPUs (AMD EPYC, Intel Xeon).", "def2-TZVPD single points in PySCF, in three functionals in SMD water, 3 runs (38 atoms): 551 to 857 s each on 8 vCPUs (AMD EPYC, Intel Xeon)."]}